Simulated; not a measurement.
{"formula": "MnOF", "space_group": "P4_12_12", "property": "orbital make-up of the electronic states", "method": {"name": "r²SCAN+U (U = 1.7 eV on Mn), with Löwdin's projections of the states", "program": "our DFT code", "known_error": "In our tests on eleven compounds of Cr to Ni, VASP's U, which acts on other orbitals than our DFT code's, gave the d states 1 to 9 points more of the valence edge, in one made the lowest empty state another band's, and moved the d states' centre up by up to 0.4 eV and the anion's p down by up to 0.6 in the five where those were compared, while another choice of orbitals often changes a share by 10 to 60% of itself."}, "notes": ["Our DFT code projects the states on free atoms' orbitals, made orthogonal by Löwdin's method, and our own script averages over energy, so counts and shares are approximate.", "A shell's centre is the mean energy of the middle 80% of its filled states, over all its element's atoms, and its marks are the means around their 10% and 90% points. Its count includes its share of the bonds, so a formally empty shell has one too.", "What a shell has below the lowest energy that is counted, as in the 2s bands of N, O and F, is left out, so its count can be short.", "Energies are from the valence-band top, and states are counted down to −12 eV. A shell may have gaps between its marks, so its centre is a mean and needn't be a level. Weight in a distant band can pull a mark far out, and the centre too.", "The U lowers the filled states of the shell that it acts on and raises the empty ones, so these figures depend on its size.", "The shares of the highest filled and the lowest empty state are means over any states that are degenerate with them. Those within 0.3 eV can differ, since a flatter band nearby can outweigh that state.", "The rest of the states lies in shells that aren't named, such as most elements' outer s, or in no orbital, as between the atoms. Most metals' empty p shells aren't projected on, so their neighbours' counts and shares take in part of that weight.", "The remaining notes are on the crystal's structure and ground state.", "In our tests on oxides, the gap in r²SCAN with a U missed measured ones by 0.5 eV on average, and was about as often too wide as too narrow.", "r²SCAN+U can choose the wrong magnetic order, or give one to a crystal that really has none."], "caution": "The crystal's structure or ground state is in some doubt; see the notes after the results.", "values": {"filled_shells": {"Mn 3d": {"electrons_per_atom": 4.8, "centre_eV": -3.49, "lower_mark_eV": -6.0, "upper_mark_eV": -0.9}, "O 2p": {"electrons_per_atom": 5.1, "centre_eV": -2.91, "lower_mark_eV": -5.5, "upper_mark_eV": -0.6}, "F 2p": {"electrons_per_atom": 5.7, "centre_eV": -4.82, "lower_mark_eV": -6.5, "upper_mark_eV": -2.6}}, "shares_within_0.3_eV_of_the_valence_band_top_percent": {"O 2p": 48, "Mn 3d": 36, "F 2p": 13, "the rest": 3}, "shares_within_0.3_eV_of_the_conduction_band_bottom_percent": {"Mn 3d": 67, "O 2p": 14, "F 2p": 10, "the rest": 9}, "shares_of_the_highest_filled_state_percent": {"O 2p": 67, "Mn 3d": 30, "F 2p": 1, "the rest": 2}, "shares_of_the_lowest_empty_state_percent": {"Mn 3d": 71, "F 2p": 11, "O 2p": 8, "the rest": 9}, "other_spins_edge_below_the_valence_band_top_eV": 0.64, "other_spins_edge_above_the_conduction_band_bottom_eV": 2.63, "top_and_bottom_have_opposite_spins": false}, "structure": {"cell": {"a": 4.566, "c": 6.199}, "sites": [["Mn", "4a", 0.029, 0.029, 0], ["O", "4a", 0.324, 0.324, 0], ["F", "4a", 0.727, 0.727, 0]], "relaxed_in": "r²SCAN+U (U = 1.7 eV on Mn)", "starting_structure": "a calculated one from the Alexandria database"}, "ground_state": {"method": "r²SCAN+U", "program": "our DFT code", "energy_above_hull_meV_per_atom": 17, "magnetic_order": "ferromagnetic"}, "notes_on_the_results": {"notes": ["The remaining notes are on the crystal's structure and ground state.", "The gap depends on the magnetic order: on the k-points of the final runs in r²SCAN+U, an order with opposed spins at +11.0 meV per Mn has a gap about 0.5 eV wider than the given order's.", "The electrons with a U may settle in several states, and this is the lowest that a search found in this cell."]}, "run_times": {"this_property": ["Our DFT code, r²SCAN+U single point with density of states (12 atoms, 245 k-points, 1,296-point k-mesh for the density of states, spin-polarised): 38 s on 16 vCPUs (AMD EPYC)."]}}